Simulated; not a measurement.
{"formula": "NaTl2USe4", "space_group": "P2/m", "property": "magnetic ground state among collinear orders", "method": {"name": "r²SCAN+rVV10", "program": "dft", "known_error": "On compounds of Ce, Yb and the actinides in our tests, it told rightly whether a magnet has a net moment or is an antiferromagnet in 29 of 41, and gave moments to 30 of 43 that have no magnetic order. Its competing phases and elements may have used any of our builds. Put on one zero, their energies agreed within 0.13 meV per atom in nine of ten, but about one magnetic run in fifty ended in another state."}, "notes": ["The moments are spins alone, and a site's is that within a sphere whose radius is about 0.4 of its atom's shortest bond.", "A label such as Se2 counts that element's sites, in the structure's order.", "The values with spin–orbit coupling rest on a further run, with no atom moved and the spins started along c. All the others leave it out. A small change in an actinide's spin doesn't show that the coupling matters little.", "A partly filled 5f shell has several states in r²SCAN, and a calculation can end in one that is up to 0.1 eV per atom above the lowest, with another gap and another ranking of the magnetic orders.", "The moments on uranium are the spins alone, without the orbital moment, which opposes the spin and is usually as large or larger. The real moments on uranium, and their order, may be quite different, or they may vanish.", "r²SCAN puts the filled 5f levels of uranium too high and the empty ones too low, so the real gap may be much wider than r²SCAN's.", "With spin–orbit coupling a gap in r²SCAN+rVV10 is usually too narrow, so it needn't be nearer the real one than the gap without."], "caution": "Some of these results are doubtful; see the notes after them.", "values": {"magnetic_order": "antiferromagnetic", "kind_of_order_is_decided_in_this_method": true, "net_moment_μB_per_formula_unit": 0.0, "site_moments_μB": {"U": [1.4, -1.4], "Se2": [0.08, -0.08]}, "with_spin_orbit": {"sizes_of_spin_moments_μB": {"U": 1.26}}, "without_it_on_the_same_k_points": {"sizes_of_spin_moments_μB": {"U": 1.41}}, "list_of_orders": [{"order": "the ground state's order (spins opposed in all of the U–U pairs at 4.22 Å, all at 7.12 Å and none at 7.93 Å)", "energy_meV_per_magnetic_atom": -19.5}, {"order": "spins opposed in all of the U–U pairs at 4.22 Å, none at 7.12 Å and all at 7.93 Å", "energy_meV_per_magnetic_atom": -19.2}, {"order": "spins opposed in all of the U–U pairs at 4.22 Å, none at 7.12 Å and none at 7.93 Å", "energy_meV_per_magnetic_atom": -15.6}, {"order": "spins opposed in all of the U–U pairs at 4.22 Å, all at 7.12 Å and all at 7.93 Å", "energy_meV_per_magnetic_atom": -13.3}, {"order": "parallel spins", "energy_meV_per_magnetic_atom": 0}]}, "structure": {"cell": {"a": 7.124, "b": 4.215, "c": 7.922, "beta": 107.13}, "sites": [["Na", "1a", 0, 0, 0], ["Tl", "1f", 0, 0.5, 0.5], ["Tl", "1g", 0.5, 0, 0.5], ["U", "1e", 0.5, 0.5, 0], ["Se", "2m", 0.2806, 0, 0.7954], ["Se", "2n", 0.2659, 0.5, 0.209]], "relaxed_in": "r²SCAN+rVV10", "starting_structure": "a calculated one from the Alexandria database"}, "ground_state": {"method": "r²SCAN+rVV10", "program": "dft", "energy_above_hull_meV_per_atom": 17}, "notes_on_the_results": {"notes": ["By their coarse meshes of k-points, the list's energies can be several meV off.", "Spins are opposed in all of the U–U pairs at 4.21 Å. The spins form alternating (110) layers, 3.6 Å apart.", "This is the lowest state found from nine collinear starts. The list's distances and energies, per U, are from rougher runs with fewer k-points, on the structure relaxed from parallel spins. With the two compared states relaxed and with the full k-points, this state lies 19.1 meV per U below parallel spins. The list leaves out further states, from −8.1 up."]}}